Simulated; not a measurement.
{"formula": "Cs5Rb2OCl", "space_group": "Cmc2_1", "property": "Bader charges", "method": {"name": "r²SCAN+rVV10, with Bader's analysis of the density", "program": "our DFT code", "known_error": "In our tests on over 100 crystals, our DFT code's and VASP's mean charges of an element differed by 0.01 e in the median, and by about 0.3 e at most, in perchlorates, where our DFT code's match a calculation with all the electrons."}, "notes": ["Sites are numbered by element in the order of the structure's list, and are given only where an element's atoms differ by 0.05 e or more.", "A Bader charge is not an oxidation state: in a salt it's usually smaller, and in an alloy it also counts how the atoms share the space.", "Our own script averages the atoms' charges, and gives any maximum of the density on a bond between two like atoms of a non-metal or metalloid to those atoms.", "Electrons between the atoms, as in an electride, count as an atom's unless the density has a maximum there."], "structure": {"cell": {"a": 4.907, "b": 19.165, "c": 26.716}, "sites": [["Cs", "4a", 0, -0.0003, 0], ["Cs", "4a", 0, 0.3031, 0.1057], ["Cs", "4a", 0, 0.3474, 0.4623], ["Cs", "4a", 0, 0.3692, 0.9338], ["Cs", "4a", 0, 0.4706, 0.3432], ["Rb", "4a", 0, 0.0476, 0.1828], ["Rb", "4a", 0, 0.251, 0.774], ["O", "4a", 0, 0.4881, 0.443], ["Cl", "4a", 0, 0.1794, 0.5184]], "relaxed_in": "r²SCAN+rVV10", "starting_structure": "a calculated one from the Alexandria database"}, "values": {"mean_charges_e": {"Cs": 0.61, "Rb": -0.34, "O": -1.47, "Cl": -0.89}, "charges_of_unlike_sites_e": {"Cs1": 0.68, "Cs2": 0.59, "Cs3": 0.59, "Cs4": 0.68, "Cs5": 0.51, "Rb1": -0.29, "Rb2": -0.39}, "mean_basin_volumes_Å3": {"Cs": 59.4, "Rb": 129.7, "O": 23.7, "Cl": 42.3}}, "ground_state": {"method": "r²SCAN+rVV10", "program": "our DFT code", "energy_above_hull_meV_per_atom": 67, "magnetic_order": "none"}, "run_times": {"this_property": ["Our DFT code, r²SCAN+rVV10 single point with Bader charges (18 atoms, 96 k-points): 72 s on 16 vCPUs (Intel Xeon)."]}}